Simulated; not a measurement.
{"formula": "MgCdPo2", "space_group": "R3m", "property": "electric field gradients and quadrupole couplings", "method": {"name": "r²SCAN+rVV10", "program": "dft", "known_error": "In our tests on 74 crystals, 83 quadrupole couplings of various elements lay typically 10% from the measured ones, and within 25% four times in five, though small ones can be far off."}, "notes": ["The gradients are for atoms at rest. Vzz is the tensor's principal value of largest size. A coupling is the size of eQVzz/h, for the isotope's tabulated quadrupole moment Q (Stone, IAEA, INDC(NDS)-0833, 2021). A site's number counts its element's sites in the structure's order.", "Spin–orbit coupling is left out, which can move the gradients at and beside Po. In our tests it moved some heavy elements' by next to nothing, and Bi's in Bi₂Se₃ by over half.", "We haven't compared a gradient at Po1 and Po2 with measurement, so the known error doesn't cover it.", "The remaining notes are on the crystal's structure and ground state.", "Nearly all the compounds of Po from which the hull is built are copies of like elements' compounds, so a missing competing phase is likelier than usual.", "Without spin–orbit coupling, the gap in r²SCAN+rVV10 of a compound of Pb, Bi or Po can be far wider than the real one, as it is in PbTe and Bi₂Te₃.", "With spin–orbit coupling a gap in r²SCAN+rVV10 is usually too narrow, so it needn't be nearer the real one than the gap without."], "structure": {"cell": {"a": 4.719, "c": 23.04}, "sites": [["Mg", "3a", 0, 0, 0], ["Cd", "3a", 0, 0, 0.4985], ["Po", "3a", 0, 0, 0.3724], ["Po", "3a", 0, 0, 0.8753]], "relaxed_in": "r²SCAN+rVV10", "starting_structure": "a calculated one, made by putting other elements into a structure from the Materials Project or the Crystallography Open Database, with its cell estimated from like compounds, by learned potentials and a fit to DFT's volumes"}, "values": {"sites": {"Mg": {"Vzz_1e21_V_per_m2": 0.084, "asymmetry": 0.0, "Vzz_axis": "along c (towards a neighbouring Po)", "isotope": "25Mg", "quadrupole_coupling_size_MHz": 0.406, "highest_NQR_line_MHz": 0.122}, "Cd": {"Vzz_1e21_V_per_m2": -0.189, "asymmetry": 0.0}, "Po1": {"Vzz_1e21_V_per_m2": 20.3, "asymmetry": 0.0}, "Po2": {"Vzz_1e21_V_per_m2": -20.3, "asymmetry": 0.0}}}, "ground_state": {"method": "r²SCAN+rVV10", "program": "dft", "energy_above_hull_meV_per_atom": 4, "magnetic_order": "none"}, "run_times": {"this_property": ["r²SCAN+rVV10 single point with electric field gradients (4 atoms, 256 k-points): 23 s on 4 vCPUs (Intel Xeon)."]}}